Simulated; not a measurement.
{"material": "Lu on O-terminated diamond(111)", "family": "contacts to diamond", "design": {"semiconductor": "diamond", "face": "(111)", "contact": "Lu", "termination": "O"}, "name": "Lu on O-terminated diamond(111)", "semiconductor": "diamond", "semiconductor_face": "(111)", "contact": "Lu", "contact_structure": "hcp", "contact_space_group": "P6_3/mmc", "spin": "none, so any magnetic order is left out", "terminating_element": "O", "segregated_element": null, "method": "Periodic cells of alternating semiconductor and contact, each with two interfaces and its own orientation of the contact, which takes the strain. The learned potential PET-MAD chose each cell's endings and arrangement. Our DFT code then relaxed all but the semiconductor's middle in r²SCAN (PAW, 480 eV). That build's own runs of the bulk crystals set its energies and levels against tables of the crystals' lattices, energies of formation and HSE06 band edges. Those tables and the comparison with measurements were made beforehand, with older builds of our DFT code. A barrier joins r²SCAN's Fermi level to the bulk's HSE06 band edges through the electrostatic potential in that middle, with spin–orbit coupling in the valence edge. It and the interface energy are means of the cell's two interfaces. The interface energy is against the bulk semiconductor and the strained contact, whose strain energy is the learned potential's, at the chemical potentials given, which are in the middle of any range that is left free, and against the pure element for any added atoms. That with no reservoir has each cell at the potentials that favour it least, of those that the two crystals allow. A relaxation has settled once its forces are under 0.12 eV/Å and the next step promises under 0.03 eV, or once they are under 0.35 eV/Å and two steps have gained under 0.03 eV.", "check_against_measurements": {"summary": "This method failed its comparison with measurements on such contacts. Against published hole barriers of 38 contacts on bare or terminated diamond, it was 0.62 eV off (root mean square), and 0.31 eV too high on average. The difference between two contacts or terminations was 0.66 eV off, which ties with the 0.67 eV of predicting none. Compounds and interface energies are unchecked. That comparison came before terminated faces were made to keep their order, and a rerun of most of those cases was no better. The calculated gap is 5.30 eV, against a measured 5.47 (as quoted by Baumann and Nemanich, Journal of Applied Physics 83, 2072, 1998). So these values are this method's, and aren't known to be a real contact's.", "properties": {}}, "notes": ["the interface energy includes the added atoms' binding, against their own gas or crystal, so it can be negative", "the 4f electrons of Lu are held in the core, as for a trivalent atom", "every interface is clean and at 0 K; the search lets the outer 3 to 4 Å of each crystal mix, which for a reactive metal can take up most or all of the contact, as that may be only 11 Å thick", "the search is short and can miss the lowest arrangement, and the barriers have no image lowering or band bending", "the k-mesh is shifted to leave out the zone's centre, so states at a band's very edge aren't sampled; a negative barrier means that the Fermi level lies in the band, and its size is rough", "VASP supplied the band edges' small steps from the k-mesh to the true extrema, and the spin–orbit shift", "each face has one terminating atom for each of its outer atoms, and the search favoured arrangements that keep that layer on it under the contact"], "electron_barrier_eV": 3.71, "hole_barrier_eV": 1.59, "hse06_band_gap_eV": 5.3, "interface_energy_J_per_m2": -7.03, "interface_energy_with_no_reservoir_J_per_m2": -7.03, "values_are": "means over the cells", "cells_without_a_result": 0, "barrier_standard_error_eV": 0.37, "barrier_standard_error_is": "from the 0.52 eV by which such a contact's cells usually scatter", "chemical_potentials_against_the_elements_eV": {"C": 0.0, "Lu": 0.0}, "cells": [{"contact_face": "(0001)", "contact_strains_percent": [-5.3, -5.3], "area_angstrom2": 38.4, "formula": "C126Lu24O14", "electron_barrier_eV": 3.66, "hole_barrier_eV": 1.64, "interface_energy_J_per_m2": -7.06, "k_mesh": [6, 6, 1], "largest_force_eV_per_angstrom": 0.155, "relaxation_settled": true, "thickest_mixed_layer_angstrom": 0.0, "contact_atoms": 24, "contact_atoms_over_3.6_angstrom_from_the_semiconductors": 16, "structure_from_the_learned_potential": {"lattice_angstrom": [[-1.259, 6.541, 0.0], [-5.035, -4.361, 0.0], [-0.817, 1.59, 36.797]], "species": ["Lu", "Lu", "Lu", "Lu", "Lu", "Lu", "Lu", "Lu", "O", "O", "O", "O", "O", "O", "O", "C", "C", "C", "C", "C", "C", "C", "C", "C", "C", "C", "C", "C", "C", "C", "C", "C", "C", "C", "C", "C", "C", "C", "C", "C", "C", "C", "C", "C", "C", "C", "C", "C", "C", "C", "C", "C", "C", "C", "C", "C", "C", "C", "C", "C", "C", "C", "C", "C", "C", "C", "C", "C", "C", "C", "C", "C", "C", "C", "C", "C", "C", "C", "C", "C", "C", "C", "C", "C", "C", "C", "C", "C", "C", "C", "C", "C", "C", "C", "C", "C", "C", "C", "C", "C", "C", "C", "C", "C", "C", "C", "C", "C", "C", "C", "C", "C", "C", "C", "C", "C", "C", "C", "C", "C", "C", "C", "C", "C", "C", "C", "C", "C", "C", "C", "C", "C", "C", "C", "C", "C", "C", "C", "C", "C", "C", "O", "O", "O", "O", "O", "O", "O", "Lu", "Lu", "Lu", "Lu", "Lu", "Lu", "Lu", "Lu", "Lu", "Lu", "Lu", "Lu", "Lu", "Lu", "Lu", "Lu"], "cartesian_positions_angstrom": [[-2.613, 3.205, -14.28], [-5.158, 0.96, -14.242], [-2.059, -0.137, -14.165], [-4.559, -2.377, -14.171], [-1.964, 5.744, -11.352], [-4.114, 3.286, -11.356], [-1.266, 2.208, -11.334], [-3.89, -0.258, -11.323], [-2.509, -1.448, -10.022], [-1.283, 0.697, -9.904], [-4.995, -1.455, -9.895], [-2.545, 2.939, -9.897], [-5.172, 2.858, -9.806], [-1.148, 4.989, -9.793], [-3.763, 0.879, -9.788], [-2.516, -1.45, -8.564], [-1.266, 0.721, -8.505], [-2.528, 2.919, -8.502], [-5.022, -1.446, -8.502], [-5.073, 2.897, -8.456], [-3.778, 0.772, -8.444], [-1.232, 5.066, -8.447], [-3.789, 3.641, -7.993], [-1.26, -0.733, -7.993], [-3.768, -0.715, -7.996], [-5.048, -2.9, -7.956], [-2.515, 1.465, -7.951], [-1.256, 3.626, -7.951], [-5.04, 1.46, -7.902], [-3.778, 3.641, -6.435], [-1.264, -0.732, -6.437], [-3.772, -0.732, -6.443], [-5.045, -2.905, -6.423], [-2.507, 1.458, -6.418], [-1.255, 3.626, -6.419], [-5.038, 1.457, -6.395], [-2.518, 4.36, -5.912], [-2.52, -0.004, -5.914], [-3.78, -2.179, -5.913], [-3.771, 2.183, -5.903], [-5.03, -0.003, -5.903], [-0.009, 0.003, -5.906], [-1.256, 2.181, -5.897], [-2.519, 4.358, -4.368], [-2.514, -0.004, -4.366], [-3.773, 2.181, -4.363], [-3.771, -2.182, -4.365], [-5.031, -0.001, -4.363], [-0.001, -0.002, -4.367], [-1.257, 2.18, -4.361], [-5.032, -1.453, -3.851], [-1.262, 5.084, -3.854], [-3.771, 0.724, -3.853], [-5.034, 2.904, -3.852], [-1.255, 0.724, -3.85], [-2.517, 2.907, -3.85], [-2.513, -1.456, -3.851], [-5.036, -1.454, -2.313], [-1.259, 5.088, -2.313], [-3.777, 0.727, -2.313], [-5.036, 2.907, -2.313], [-1.259, 0.727, -2.313], [-2.518, 2.907, -2.313], [-2.518, -1.454, -2.313], [-3.777, -0.727, -1.799], [-5.036, 1.454, -1.799], [-2.518, 1.454, -1.799], [-3.777, 3.634, -1.799], [-5.036, -2.907, -1.799], [-1.259, 3.634, -1.799], [-1.259, -0.727, -1.799], [-3.777, -0.727, -0.257], [-5.036, 1.454, -0.257], [-2.518, 1.454, -0.257], [-3.777, 3.634, -0.257], [-5.036, -2.907, -0.257], [-1.259, 3.634, -0.257], [-1.259, -0.727, -0.257], [-2.518, 0.0, 0.257], [-3.777, 2.18, 0.257], [-1.259, 2.18, 0.257], [-2.518, 4.361, 0.257], [-3.777, -2.18, 0.257], [-5.036, 0.0, 0.257], [-1.259, 6.541, 0.257], [-2.518, 0.0, 1.799], [-3.777, 2.18, 1.799], [-1.259, 2.18, 1.799], [-2.518, 4.361, 1.799], [-3.777, -2.18, 1.799], [-5.036, 0.0, 1.799], [-1.259, 6.541, 1.799], [-1.259, 0.727, 2.313], [-2.518, 2.907, 2.313], [-5.036, -1.454, 2.313], [-1.259, 5.088, 2.313], [-2.518, -1.454, 2.313], [-3.777, 0.727, 2.313], [-5.036, 2.907, 2.313], [-1.253, 0.721, 3.853], [-2.511, 2.907, 3.851], [-5.027, -1.456, 3.854], [-1.254, 5.093, 3.852], [-2.512, -1.455, 3.855], [-3.773, 0.723, 3.852], [-5.023, 2.908, 3.848], [-5.029, 1.457, 4.36], [-1.254, 3.64, 4.357], [-5.023, -2.914, 4.356], [-3.769, -0.73, 4.362], [-3.767, 3.633, 4.36], [-2.514, 1.449, 4.358], [-1.256, -0.729, 4.367], [-5.031, 1.456, 5.894], [-1.263, 3.635, 5.899], [-5.031, -2.908, 5.898], [-2.522, 1.453, 5.898], [-3.779, -0.723, 5.904], [-3.771, 3.638, 5.904], [-1.259, -0.728, 5.912], [-1.259, 2.178, 6.393], [-5.04, 0.012, 6.405], [-3.783, 2.179, 6.411], [-6.282, 2.177, 6.406], [-2.52, 4.363, 6.433], [-3.767, -2.175, 6.424], [-2.52, -0.005, 6.43], [-1.261, 2.183, 7.899], [-5.043, 0.012, 7.938], [-3.791, 2.172, 7.943], [-6.286, 2.182, 7.938], [-3.783, -2.17, 7.983], [-2.533, 4.361, 7.988], [-2.513, -0.002, 7.984], [-5.069, -1.427, 8.432], [-1.225, 0.74, 8.435], [-2.53, 2.872, 8.434], [-1.274, 5.088, 8.488], [-5.033, 2.92, 8.488], [-3.773, 0.719, 8.491], [-2.524, -1.448, 8.553], [-5.154, -1.365, 9.776], [-1.115, 0.781, 9.782], [-2.546, 2.765, 9.786], [-1.304, 5.084, 9.885], [-5.022, 2.94, 9.883], [-3.758, 0.694, 9.888], [-2.522, -1.443, 10.013], [-4.248, -2.056, 11.313], [-5.05, 1.451, 11.319], [-2.384, 3.887, 11.343], [-2.17, 0.423, 11.339], [-4.04, 2.882, 14.16], [-3.469, -0.381, 14.153], [-0.928, 1.847, 14.245], [-1.589, 5.163, 14.275], [-2.829, 1.441, 16.98], [-5.349, -0.718, 17.022], [-2.199, -1.818, 16.987], [-4.701, -3.985, 17.028], [-1.57, 0.023, 19.8], [-4.078, -2.17, 19.809], [-2.21, 3.268, 19.827], [-4.724, 1.081, 19.84]]}, "structure_relaxed_in_r2scan": {"lattice_angstrom": [[-1.259, 6.541, 0.0], [-5.035, -4.361, 0.0], [-0.988, 1.4, 36.979]], "species": ["Lu", "Lu", "Lu", "Lu", "Lu", "Lu", "Lu", "Lu", "O", "O", "O", "O", "O", "O", "O", "C", "C", "C", "C", "C", "C", "C", "C", "C", "C", "C", "C", "C", "C", "C", "C", "C", "C", "C", "C", "C", "C", "C", "C", "C", "C", "C", "C", "C", "C", "C", "C", "C", "C", "C", "C", "C", "C", "C", "C", "C", "C", "C", "C", "C", "C", "C", "C", "C", "C", "C", "C", "C", "C", "C", "C", "C", "C", "C", "C", "C", "C", "C", "C", "C", "C", "C", "C", "C", "C", "C", "C", "C", "C", "C", "C", "C", "C", "C", "C", "C", "C", "C", "C", "C", "C", "C", "C", "C", "C", "C", "C", "C", "C", "C", "C", "C", "C", "C", "C", "C", "C", "C", "C", "C", "C", "C", "C", "C", "C", "C", "C", "C", "C", "C", "C", "C", "C", "C", "C", "C", "C", "C", "C", "C", "C", "O", "O", "O", "O", "O", "O", "O", "Lu", "Lu", "Lu", "Lu", "Lu", "Lu", "Lu", "Lu", "Lu", "Lu", "Lu", "Lu", "Lu", "Lu", "Lu", "Lu"], "cartesian_positions_angstrom": [[-2.489, 3.5, -14.31], [-5.07, 1.288, -14.299], [-2.0, 0.21, -14.332], [-4.421, -2.058, -14.3], [-2.028, 5.7, -11.312], [-4.093, 3.212, -11.304], [-1.247, 2.169, -11.274], [-3.921, -0.279, -11.3], [-2.515, -1.451, -10.036], [-1.277, 0.69, -9.902], [-4.996, -1.439, -9.898], [-2.533, 2.946, -9.901], [-5.175, 2.887, -9.801], [-1.156, 5.0, -9.801], [-3.743, 0.878, -9.815], [-2.517, -1.452, -8.552], [-1.264, 0.717, -8.494], [-2.524, 2.92, -8.492], [-5.025, -1.448, -8.491], [-5.07, 2.9, -8.451], [-3.774, 0.767, -8.46], [-1.231, 5.07, -8.451], [-3.787, 3.643, -7.996], [-1.26, -0.735, -7.994], [-3.766, -0.718, -7.998], [-5.045, -2.902, -7.956], [-2.513, 1.463, -7.961], [-1.255, 3.629, -7.955], [-5.035, 1.459, -7.921], [-3.777, 3.643, -6.438], [-1.263, -0.729, -6.436], [-3.77, -0.724, -6.438], [-5.045, -2.899, -6.419], [-2.509, 1.462, -6.42], [-1.257, 3.627, -6.418], [-5.034, 1.456, -6.407], [-2.518, 4.361, -5.916], [-2.514, 0.002, -5.918], [-3.776, -2.175, -5.916], [-3.773, 2.187, -5.91], [-5.033, -0.001, -5.91], [-0.004, 0.003, -5.909], [-1.258, 2.184, -5.898], [-2.516, 4.364, -4.37], [-2.518, 0.002, -4.372], [-3.775, 2.185, -4.369], [-3.776, -2.179, -4.37], [-5.032, -0.001, -4.371], [-0.0, 0.003, -4.368], [-1.258, 2.181, -4.366], [-5.034, -1.452, -3.854], [-1.256, 5.09, -3.856], [-3.775, 0.729, -3.856], [-5.034, 2.91, -3.855], [-1.258, 0.728, -3.854], [-2.515, 2.908, -3.854], [-2.517, -1.452, -3.857], [-5.036, -1.454, -2.313], [-1.259, 5.088, -2.313], [-3.777, 0.727, -2.313], [-5.036, 2.907, -2.313], [-1.259, 0.727, -2.313], [-2.518, 2.907, -2.313], [-2.518, -1.454, -2.313], [-3.777, -0.727, -1.799], [-5.036, 1.454, -1.799], [-2.518, 1.454, -1.799], [-3.777, 3.634, -1.799], [-5.036, -2.907, -1.799], [-1.259, 3.634, -1.799], [-1.259, -0.727, -1.799], [-3.777, -0.727, -0.257], [-5.036, 1.454, -0.257], [-2.518, 1.454, -0.257], [-3.777, 3.634, -0.257], [-5.036, -2.907, -0.257], [-1.259, 3.634, -0.257], [-1.259, -0.727, -0.257], [-2.518, 0.0, 0.257], [-3.777, 2.18, 0.257], [-1.259, 2.18, 0.257], [-2.518, 4.361, 0.257], [-3.777, -2.18, 0.257], [-5.036, 0.0, 0.257], [-1.259, 6.541, 0.257], [-2.518, 0.0, 1.799], [-3.777, 2.18, 1.799], [-1.259, 2.18, 1.799], [-2.518, 4.361, 1.799], [-3.777, -2.18, 1.799], [-5.036, 0.0, 1.799], [-1.259, 6.541, 1.799], [-1.259, 0.727, 2.313], [-2.518, 2.907, 2.313], [-5.036, -1.454, 2.313], [-1.259, 5.088, 2.313], [-2.518, -1.454, 2.313], [-3.777, 0.727, 2.313], [-5.036, 2.907, 2.313], [-1.257, 0.727, 3.857], [-2.517, 2.906, 3.856], [-5.037, -1.454, 3.856], [-1.258, 5.087, 3.854], [-2.516, -1.454, 3.857], [-3.777, 0.728, 3.852], [-5.036, 2.907, 3.853], [-5.034, 1.454, 4.363], [-1.26, 3.636, 4.369], [-5.03, -2.906, 4.37], [-3.776, -0.727, 4.37], [-3.776, 3.633, 4.371], [-2.518, 1.45, 4.369], [-1.257, -0.728, 4.372], [-5.036, 1.454, 5.895], [-1.261, 3.638, 5.908], [-5.031, -2.906, 5.91], [-2.52, 1.449, 5.909], [-3.775, -0.725, 5.918], [-3.78, 3.635, 5.918], [-1.258, -0.726, 5.917], [-1.259, 2.181, 6.408], [-5.038, 0.01, 6.42], [-3.784, 2.173, 6.419], [-6.284, 2.177, 6.421], [-2.522, 4.364, 6.435], [-3.772, -2.176, 6.442], [-2.514, -0.006, 6.439], [-1.259, 2.18, 7.923], [-5.037, 0.008, 7.96], [-3.782, 2.173, 7.957], [-6.286, 2.18, 7.958], [-3.778, -2.171, 8.001], [-2.527, 4.356, 7.996], [-2.509, -0.007, 7.997], [-5.065, -1.431, 8.46], [-1.227, 0.739, 8.455], [-2.523, 2.873, 8.454], [-1.267, 5.088, 8.494], [-5.031, 2.915, 8.493], [-3.767, 0.716, 8.496], [-2.517, -1.456, 8.554], [-5.142, -1.353, 9.815], [-1.124, 0.764, 9.808], [-2.561, 2.772, 9.805], [-1.293, 5.088, 9.903], [-5.02, 2.94, 9.898], [-3.745, 0.692, 9.902], [-2.514, -1.458, 10.039], [-4.243, -2.096, 11.303], [-5.012, 1.455, 11.276], [-2.304, 3.875, 11.307], [-2.175, 0.351, 11.314], [-4.134, 3.083, 14.304], [-3.64, -0.207, 14.344], [-1.08, 2.016, 14.327], [-1.709, 5.356, 14.32], [-2.938, 1.516, 17.093], [-5.485, -0.635, 17.109], [-2.292, -1.719, 17.088], [-4.793, -3.884, 17.095], [-1.667, 0.089, 19.92], [-4.152, -2.117, 19.922], [-2.306, 3.324, 19.917], [-4.845, 1.132, 19.912]]}}, {"contact_face": "(10-10)", "contact_strains_percent": [5.5, -5.3], "area_angstrom2": 38.4, "formula": "C140Lu20O14", "electron_barrier_eV": 3.76, "hole_barrier_eV": 1.54, "interface_energy_J_per_m2": -6.99, "k_mesh": [6, 6, 1], "largest_force_eV_per_angstrom": 0.22, "relaxation_settled": true, "thickest_mixed_layer_angstrom": 0.0, "contact_atoms": 20, "contact_atoms_over_3.6_angstrom_from_the_semiconductors": 12, "structure_from_the_learned_potential": {"lattice_angstrom": [[-1.259, 6.541, 0.0], [-5.035, -4.361, 0.0], [-2.865, 0.945, 36.312]], "species": ["Lu", "Lu", "Lu", "Lu", "Lu", "Lu", "O", "O", "O", "O", "O", "O", "O", "C", "C", "C", "C", "C", "C", "C", "C", "C", "C", "C", "C", "C", "C", "C", "C", "C", "C", "C", "C", "C", "C", "C", "C", "C", "C", "C", "C", "C", "C", "C", "C", "C", "C", "C", "C", "C", "C", "C", "C", "C", "C", "C", "C", "C", "C", "C", "C", "C", "C", "C", "C", "C", "C", "C", "C", "C", "C", "C", "C", "C", "C", "C", "C", "C", "C", "C", "C", "C", "C", "C", "C", "C", "C", "C", "C", "C", "C", "C", "C", "C", "C", "C", "C", "C", "C", "C", "C", "C", "C", "C", "C", "C", "C", "C", "C", "C", "C", "C", "C", "C", "C", "C", "C", "C", "C", "C", "C", "C", "C", "C", "C", "C", "C", "C", "C", "C", "C", "C", "C", "C", "C", "C", "C", "C", "C", "C", "C", "C", "C", "C", "C", "C", "C", "C", "C", "C", "C", "C", "C", "O", "O", "O", "O", "O", "O", "O", "Lu", "Lu", "Lu", "Lu", "Lu", "Lu", "Lu", "Lu", "Lu", "Lu", "Lu", "Lu", "Lu", "Lu"], "cartesian_positions_angstrom": [[-3.338, 2.25, -14.015], [-5.801, -0.03, -14.022], [-4.11, -1.061, -11.371], [-1.986, 1.384, -11.359], [-5.202, 1.924, -11.323], [-2.544, 4.363, -11.302], [-3.767, 0.74, -10.025], [-2.547, -1.412, -9.881], [-1.222, 5.088, -9.88], [-2.529, 2.869, -9.883], [-5.164, -1.492, -9.812], [-1.144, 0.628, -9.806], [-5.001, 3.058, -9.79], [-3.775, 0.727, -8.563], [-1.25, 5.089, -8.494], [-2.531, -1.444, -8.491], [-2.519, 2.893, -8.496], [-5.072, -1.468, -8.46], [-1.228, 0.7, -8.455], [-5.027, 2.948, -8.445], [-3.792, -0.723, -7.991], [-5.029, 1.462, -7.991], [-2.512, 1.44, -7.996], [-1.27, 3.635, -7.948], [-3.767, 3.641, -7.947], [-1.258, -0.737, -7.948], [-5.038, -2.908, -7.915], [-3.773, -0.724, -6.432], [-5.024, 1.452, -6.434], [-2.514, 1.446, -6.439], [-1.254, -0.742, -6.416], [-3.762, 3.637, -6.414], [-1.254, 3.627, -6.413], [-5.033, -2.91, -6.405], [-3.766, 2.174, -5.911], [-2.512, -0.001, -5.912], [-5.027, 0.003, -5.915], [-1.258, 2.173, -5.897], [-3.769, -2.182, -5.908], [-6.289, 2.174, -5.908], [-2.506, 4.352, -5.897], [-2.521, -0.004, -4.367], [-3.778, 2.185, -4.368], [-1.262, 2.182, -4.359], [-5.033, 0.002, -4.372], [-2.517, 4.356, -4.366], [-6.294, 2.172, -4.37], [-3.774, -2.175, -4.369], [-5.033, -1.45, -3.855], [-1.258, 5.083, -3.854], [-3.777, 0.731, -3.858], [-5.039, 2.908, -3.856], [-1.26, 0.724, -3.858], [-2.519, 2.905, -3.85], [-2.515, -1.458, -3.852], [-5.036, -1.454, -2.313], [-1.259, 5.088, -2.313], [-3.777, 0.727, -2.313], [-5.036, 2.907, -2.313], [-1.259, 0.727, -2.313], [-2.518, 2.907, -2.313], [-2.518, -1.454, -2.313], [-3.777, -0.727, -1.799], [-5.036, 1.454, -1.799], [-2.518, 1.454, -1.799], [-3.777, 3.634, -1.799], [-5.036, -2.907, -1.799], [-1.259, 3.634, -1.799], [-1.259, -0.727, -1.799], [-3.777, -0.727, -0.257], [-5.036, 1.454, -0.257], [-2.518, 1.454, -0.257], [-3.777, 3.634, -0.257], [-5.036, -2.907, -0.257], [-1.259, 3.634, -0.257], [-1.259, -0.727, -0.257], [-2.518, 0.0, 0.257], [-3.777, 2.18, 0.257], [-1.259, 2.18, 0.257], [-2.518, 4.361, 0.257], [-3.777, -2.18, 0.257], [-5.036, 0.0, 0.257], [-1.259, 6.541, 0.257], [-2.518, 0.0, 1.799], [-3.777, 2.18, 1.799], [-1.259, 2.18, 1.799], [-2.518, 4.361, 1.799], [-3.777, -2.18, 1.799], [-5.036, 0.0, 1.799], [-1.259, 6.541, 1.799], [-1.259, 0.727, 2.313], [-2.518, 2.907, 2.313], [-5.036, -1.454, 2.313], [-1.259, 5.088, 2.313], [-2.518, -1.454, 2.313], [-3.777, 0.727, 2.313], [-5.036, 2.907, 2.313], [-1.259, 0.729, 3.855], [-2.517, 2.912, 3.853], [-5.034, -1.456, 3.855], [-1.253, 5.089, 3.854], [-2.514, -1.452, 3.859], [-3.78, 0.726, 3.853], [-5.038, 2.912, 3.851], [-2.521, 1.455, 4.361], [-1.256, 3.636, 4.366], [-3.776, -0.727, 4.368], [-1.252, -0.724, 4.369], [-5.036, -2.911, 4.368], [-5.034, 1.46, 4.365], [-3.779, 3.632, 4.373], [-2.521, 1.453, 5.9], [-1.256, -0.725, 5.911], [-5.043, -2.908, 5.905], [-1.26, 3.64, 5.902], [-5.03, 1.456, 5.906], [-3.783, -0.722, 5.908], [-3.779, 3.639, 5.916], [-2.514, 4.363, 6.42], [-1.265, 2.188, 6.412], [-2.52, 0.002, 6.416], [-3.785, -2.178, 6.417], [-3.774, 2.183, 6.424], [-1.253, 6.54, 6.421], [-5.041, 0.004, 6.424], [-1.26, 2.181, 7.946], [-2.515, 4.36, 7.958], [-2.522, 0.007, 7.958], [-3.781, 2.185, 7.969], [-3.782, -2.183, 7.956], [-6.3, 2.18, 7.964], [-5.032, 0.009, 7.97], [-2.52, -1.452, 8.453], [-2.51, 2.905, 8.47], [-1.264, 0.738, 8.474], [-5.044, -1.455, 8.465], [-5.042, 2.902, 8.484], [-3.781, 0.737, 8.492], [-1.258, 5.096, 8.484], [-2.52, -1.453, 9.963], [-5.046, -1.45, 9.994], [-2.508, 2.905, 9.999], [-1.261, 0.736, 10.004], [-3.791, 0.721, 10.043], [-5.029, 2.904, 10.042], [-1.265, 5.093, 10.037], [-3.784, -0.762, 10.494], [-1.29, -0.703, 10.498], [-3.744, 3.645, 10.509], [-1.26, 3.646, 10.548], [-2.53, 1.448, 10.537], [-5.027, -2.91, 10.539], [-5.044, 1.452, 10.612], [-3.813, -0.873, 11.839], [-1.373, -0.622, 11.849], [-3.657, 3.684, 11.863], [-2.548, 1.454, 11.924], [-1.242, 3.675, 11.934], [-5.004, -2.944, 11.931], [-5.041, 1.447, 12.079], [-1.236, 2.189, 13.347], [-3.606, 0.267, 13.366], [-1.785, 5.173, 13.405], [-4.704, 3.267, 13.434], [-5.435, -0.133, 16.057], [-2.993, 2.168, 16.073], [-4.917, -3.435, 16.581], [-2.37, -1.211, 16.566], [-4.229, 0.992, 18.831], [-1.713, 3.181, 18.843], [-1.116, -0.113, 19.53], [-3.63, -2.302, 19.512], [-5.468, -0.026, 21.775], [-2.974, 2.115, 21.79]]}, "structure_relaxed_in_r2scan": {"lattice_angstrom": [[-1.259, 6.541, 0.0], [-5.035, -4.361, 0.0], [-2.778, 0.627, 36.565]], "species": ["Lu", "Lu", "Lu", "Lu", "Lu", "Lu", "O", "O", "O", "O", "O", "O", "O", "C", "C", "C", "C", "C", "C", "C", "C", "C", "C", "C", "C", "C", "C", "C", "C", "C", "C", "C", "C", "C", "C", "C", "C", "C", "C", "C", "C", "C", "C", "C", "C", "C", "C", "C", "C", "C", "C", "C", "C", "C", "C", "C", "C", "C", "C", "C", "C", "C", "C", "C", "C", "C", "C", "C", "C", "C", "C", "C", "C", "C", "C", "C", "C", "C", "C", "C", "C", "C", "C", "C", "C", "C", "C", "C", "C", "C", "C", "C", "C", "C", "C", "C", "C", "C", "C", "C", "C", "C", "C", "C", "C", "C", "C", "C", "C", "C", "C", "C", "C", "C", "C", "C", "C", "C", "C", "C", "C", "C", "C", "C", "C", "C", "C", "C", "C", "C", "C", "C", "C", "C", "C", "C", "C", "C", "C", "C", "C", "C", "C", "C", "C", "C", "C", "C", "C", "C", "C", "C", "C", "O", "O", "O", "O", "O", "O", "O", "Lu", "Lu", "Lu", "Lu", "Lu", "Lu", "Lu", "Lu", "Lu", "Lu", "Lu", "Lu", "Lu", "Lu"], "cartesian_positions_angstrom": [[-3.369, 2.468, -14.151], [-5.717, 0.061, -14.149], [-4.109, -1.112, -11.324], [-2.061, 1.366, -11.31], [-5.248, 1.914, -11.295], [-2.538, 4.353, -11.268], [-3.787, 0.728, -10.039], [-2.551, -1.416, -9.901], [-1.234, 5.088, -9.888], [-2.531, 2.872, -9.892], [-5.167, -1.491, -9.811], [-1.16, 0.632, -9.819], [-4.998, 3.044, -9.806], [-3.782, 0.728, -8.552], [-1.254, 5.089, -8.488], [-2.53, -1.442, -8.493], [-2.522, 2.898, -8.49], [-5.07, -1.465, -8.457], [-1.232, 0.706, -8.46], [-5.031, 2.944, -8.453], [-3.788, -0.72, -7.994], [-5.031, 1.459, -7.993], [-2.52, 1.444, -7.997], [-1.27, 3.636, -7.955], [-3.772, 3.643, -7.957], [-1.26, -0.734, -7.958], [-5.037, -2.906, -7.924], [-3.779, -0.719, -6.436], [-5.028, 1.453, -6.435], [-2.523, 1.447, -6.437], [-1.258, -0.734, -6.42], [-3.769, 3.64, -6.42], [-1.267, 3.634, -6.42], [-5.037, -2.907, -6.407], [-3.774, 2.18, -5.916], [-2.519, -0.002, -5.915], [-5.037, 0.002, -5.916], [-1.264, 2.178, -5.907], [-3.774, -2.176, -5.91], [-6.291, 2.178, -5.909], [-2.517, 4.36, -5.899], [-2.519, -0.002, -4.369], [-3.777, 2.18, -4.37], [-1.262, 2.179, -4.366], [-5.035, 0.001, -4.372], [-2.517, 4.36, -4.365], [-6.291, 2.177, -4.368], [-3.776, -2.176, -4.369], [-5.036, -1.452, -3.856], [-1.258, 5.086, -3.852], [-3.776, 0.726, -3.855], [-5.034, 2.908, -3.856], [-1.259, 0.724, -3.856], [-2.518, 2.906, -3.853], [-2.516, -1.455, -3.852], [-5.036, -1.454, -2.313], [-1.259, 5.088, -2.313], [-3.777, 0.727, -2.313], [-5.036, 2.907, -2.313], [-1.259, 0.727, -2.313], [-2.518, 2.907, -2.313], [-2.518, -1.454, -2.313], [-3.777, -0.727, -1.799], [-5.036, 1.454, -1.799], [-2.518, 1.454, -1.799], [-3.777, 3.634, -1.799], [-5.036, -2.907, -1.799], [-1.259, 3.634, -1.799], [-1.259, -0.727, -1.799], [-3.777, -0.727, -0.257], [-5.036, 1.454, -0.257], [-2.518, 1.454, -0.257], [-3.777, 3.634, -0.257], [-5.036, -2.907, -0.257], [-1.259, 3.634, -0.257], [-1.259, -0.727, -0.257], [-2.518, 0.0, 0.257], [-3.777, 2.18, 0.257], [-1.259, 2.18, 0.257], [-2.518, 4.361, 0.257], [-3.777, -2.18, 0.257], [-5.036, 0.0, 0.257], [-1.259, 6.541, 0.257], [-2.518, 0.0, 1.799], [-3.777, 2.18, 1.799], [-1.259, 2.18, 1.799], [-2.518, 4.361, 1.799], [-3.777, -2.18, 1.799], [-5.036, 0.0, 1.799], [-1.259, 6.541, 1.799], [-1.259, 0.727, 2.313], [-2.518, 2.907, 2.313], [-5.036, -1.454, 2.313], [-1.259, 5.088, 2.313], [-2.518, -1.454, 2.313], [-3.777, 0.727, 2.313], [-5.036, 2.907, 2.313], [-1.26, 0.731, 3.854], [-2.518, 2.912, 3.854], [-5.036, -1.453, 3.854], [-1.255, 5.089, 3.854], [-2.515, -1.454, 3.855], [-3.778, 0.725, 3.855], [-5.037, 2.909, 3.855], [-2.521, 1.457, 4.363], [-1.256, 3.636, 4.368], [-3.775, -0.73, 4.368], [-1.256, -0.724, 4.364], [-5.035, -2.907, 4.37], [-5.033, 1.456, 4.37], [-3.777, 3.634, 4.372], [-2.518, 1.456, 5.903], [-1.259, -0.724, 5.907], [-5.039, -2.908, 5.91], [-1.259, 3.636, 5.908], [-5.032, 1.455, 5.913], [-3.777, -0.72, 5.911], [-3.777, 3.639, 5.914], [-2.513, 4.365, 6.425], [-1.261, 2.182, 6.418], [-2.518, 0.006, 6.424], [-3.781, -2.178, 6.42], [-3.773, 2.183, 6.423], [-1.258, 6.539, 6.424], [-5.037, 0.002, 6.428], [-1.256, 2.179, 7.953], [-2.516, 4.361, 7.966], [-2.523, 0.004, 7.965], [-3.778, 2.182, 7.968], [-3.779, -2.183, 7.961], [-6.292, 2.185, 7.97], [-5.036, 0.005, 7.974], [-2.518, -1.453, 8.463], [-2.508, 2.903, 8.472], [-1.261, 0.734, 8.475], [-5.041, -1.457, 8.473], [-5.034, 2.904, 8.492], [-3.782, 0.733, 8.493], [-1.256, 5.096, 8.489], [-2.516, -1.454, 9.979], [-5.041, -1.46, 10.011], [-2.507, 2.907, 10.007], [-1.26, 0.735, 10.013], [-3.784, 0.722, 10.052], [-5.027, 2.902, 10.05], [-1.258, 5.097, 10.049], [-3.781, -0.763, 10.51], [-1.285, -0.706, 10.514], [-3.743, 3.644, 10.508], [-1.255, 3.645, 10.546], [-2.523, 1.454, 10.542], [-5.027, -2.916, 10.548], [-5.033, 1.454, 10.608], [-3.813, -0.864, 11.865], [-1.361, -0.633, 11.872], [-3.645, 3.669, 11.861], [-2.543, 1.455, 11.942], [-1.246, 3.676, 11.948], [-5.008, -2.943, 11.957], [-5.024, 1.458, 12.093], [-1.244, 2.2, 13.324], [-3.568, 0.28, 13.349], [-1.71, 5.193, 13.365], [-4.707, 3.318, 13.376], [-5.444, -0.243, 16.205], [-3.1, 2.174, 16.198], [-4.97, -3.458, 16.617], [-2.374, -1.196, 16.599], [-4.207, 0.89, 18.941], [-1.692, 3.057, 19.036], [-1.077, -0.23, 19.668], [-3.592, -2.396, 19.562], [-5.368, -0.223, 21.988], [-2.923, 1.877, 22.005]]}}], "notes_on_the_results": {"notes": ["the bulk lattices, and any relaxation that isn't's, with its printed forces, are from older builds, which hold a lanthanide's 4f shell in the core by other PAW files: pslibrary's, with an added f projector"]}, "run_times": ["structure search with the learned potential PET-MAD, 2 runs (164 to 174 atoms): 758 to 1,093 s each on 16 vCPUs (Intel Xeon).", "r²SCAN relaxation in our DFT code, 2 runs (164 to 174 atoms): 686 to 949 s each on 16 vCPUs (Intel Xeon).", "r²SCAN single point of a contact's cell in our DFT code, 2 runs (164 to 174 atoms): 93 s each on 16 vCPUs (AMD EPYC).", "r²SCAN single point of the bulk semiconductor in our DFT code (2 atoms): 3 s on 16 vCPUs (AMD EPYC).", "r²SCAN single points of the bulk references in our DFT code, 3 runs (2 atoms): 3 to 8 s each on 8 vCPUs (AMD EPYC, Intel Xeon)."]}